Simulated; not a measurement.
{"formula": "Sc3PtAl3Ge2", "space_group": "P-62m", "property": "optical response and colour of a metal", "method": {"name": "r²SCAN", "program": "dft", "known_error": "In our tests on 21 metals, its reflectance near 633 nm missed the measured one by 4 percentage points in the median, but by 19 to 28 in copper, TiN and AuAl₂, and in an earlier test by 38 in VN."}, "notes": ["The spectrum is that of independent particles, without local fields or spin–orbit coupling. The free electrons' damping isn't calculated, but taken as 0.1 eV. The transitions between bands are smeared by 0.1 eV, and their lifetimes, which would smooth peaks and dips, are left out.", "A reflectance is a flat surface's at normal incidence, and the colour is that of its mirror reflection in daylight. They and ε are means over polarisations. The film is free-standing and has that mean ε, and the sunlight is AM1.5G. The sphere is far smaller than the wavelength, and a value for a range is a mean over photon energy. The dip is the lowest clear local minimum from 390 to 750 nm, and its place is only rough.", "The lowest plasmon is taken as the first energy at which ε₁ rises through zero with an ε₂ under 2, or under 5 if that zero is sharp. The strongest peak of energy loss can lie far higher. Over 8 eV ε₁ often grazes zero, so the plasmon can be many eV wide, and another zero could have counted. Its energy hasn't been tested against measurement."], "values": {"unscreened_plasma_energy_of_free_electrons_eV": 3.14, "least_unscreened_plasma_energy_over_polarisations_eV": 2.68, "polarisation_of_plasmon_and_onset": "across c", "lowest_plasmon_eV": 16.25, "interband_onset_eV": null, "reflectance_percent": {"450 nm": 49, "550 nm": 52, "633 nm": 49, "650 nm": 49}, "permittivity_at_633_nm": {"ε1": 11, "ε2": 21}, "dip_in_reflectance": {"wavelength_nm": 410, "reflectance_percent": 44}, "interband_ε2": {"0.5 eV": 22, "0.75 eV": 13, "1 eV": 16, "1.25 eV": 22, "1.5 eV": 19, "2 eV": 21, "3 eV": 14, "5 eV": 9.6}, "colour_CIELAB": {"L*": 77, "a*": -3, "b*": 2, "C*": 4}, "sunlight_absorbed_by_an_opaque_piece_percent": 50, "daylight_through_a_10_nm_film_percent": 20, "width_of_hyperbolic_range_eV": 0.0, "absorption_of_a_small_sphere_in_water_um2_per_um3": {"400 to 700 nm": 12, "700 to 1350 nm": 4.2}, "mean_interband_ε2_from_800_to_2500_nm": 18}, "structure": {"cell": {"a": 6.688, "c": 4.063}, "sites": [["Sc", "3f", 0.4163, 0, 0], ["Pt", "1a", 0, 0, 0], ["Al", "3g", 0.7612, 0, 0.5], ["Ge", "2d", "1/3", "2/3", 0.5]], "relaxed_in": "r²SCAN", "starting_structure": "a calculated one from the Open Quantum Materials Database"}, "ground_state": {"method": "r²SCAN", "program": "dft", "energy_above_hull_meV_per_atom": 0, "magnetic_order": "none"}, "notes_on_the_results": {"notes": ["The free electrons' plasma energy is 3.14 eV (3.3 across c and 2.7 along c). The plasmon is given for light polarised across c, where the crystal conducts best. That polarisation's ε₁ first rises through zero at 0.79 eV, but with an ε₂ of 16 that is too damped to count as a plasmon. The lowest zero that is sharp, or has little loss, is the plasmon at 16.25 eV.", "Up to 8 eV, the mean ε₂ of the transitions between bands has local peaks of 24 at 2.2 eV and 19 at 3.5 eV. For light polarised across c, the ε₂ of the transitions between bands is already over 1 at 0.3 eV, the lowest energy that is looked at, so no onset is given. A clear window, in which it stays under 1 just above the plasmon, is looked for only where the plasmon lies under 5 eV.", "At 633 nm, depending on the polarisation, it reflects 48% across c and 51% along c, a contrast of 2 points by the unrounded values.", "The absorption of a small sphere of it in water has no strong, clear peak between 0.5 and 5 eV, but rises to 53 μm² per μm³ by 5 eV. The sphere's plasmon needs ε₁ near −3.5 and a small ε₂.", "From 3.49 eV to 3.83 eV, ε₁ is negative for one polarisation and positive for another, and that is the widest of several such stretches. But to count as hyperbolic it has to be larger in size than ε₂ in both, and no such range is 0.05 eV wide. Within that stretch it comes nearest at 3.63 eV, where ε is −0.88 + 17i across c and 0.99 + 20i along c."]}, "run_times": {"this_property": ["r²SCAN single point with independent-particle optics (9 atoms, 539 k-points, 67 empty bands): 17 min on 4 vCPUs (AMD EPYC)."]}}